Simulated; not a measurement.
{"formula": "KNbS2", "space_group": "P6_3/mmc", "property": "point defect", "of": {"defect": "S vacancy"}, "method": {"name": "r²SCAN supercell at one k-point, searched from several starting structures in PBEsol, corrected for its size, and set against HSE06's band edges", "program": "VASP 6.6.1, with our DFT code for the band edges and the permittivity, our DFT code for the search for higher spins, and pydefect 0.10.1 for the correction", "known_error": "Seven anion vacancies' levels were 0.6 eV from measured ones on average; formation energies were 0.5 eV off for Schottky and Frenkel pairs, nearly all in halides, and a like calculation of neutral oxygen vacancies was 0.8 eV off."}, "notes": ["Charges from +2 to −2 were calculated, in a supercell of 72 atoms whose images lie 10.4 Å apart. There, at one mean-value k-point, away from Γ, VASP relaxed ten defect structures with PBEsol, and then, with r²SCAN, the best at each charge that the defect held. A relaxation stops, often at its first step in the second functional, once it is predicted to gain under 4 meV more in the first or 8 meV in the second, and that gain is counted. One that runs out of steps may have up to 50 meV left. The size correction (after Kumagai and Oba) uses a static permittivity of 7.4 to 13.8 by axis."], "caution": "Some of these results are doubtful; see the notes after them.", "structure": {"cell": {"a": 3.463, "c": 15.542}, "sites": [["K", "2a", 0, 0, 0], ["Nb", "2b", 0, 0, 0.25], ["S", "4f", "1/3", "2/3", 0.1512]], "relaxed_in": "r²SCAN", "starting_structure": "a calculated one from the Materials Project"}, "values": {"host_band_gap_eV": 1.29, "stable_charges": [0, -1], "transition_levels": [{"charges": "0/-1", "above_valence_band_eV": 1.01, "below_conduction_band_eV": 0.28}], "formation_energy_with_fermi_level_at_valence_band_top_eV": {"0": 1.92, "-1": 2.93, "-2": 4.45}, "formation_energy_with_fermi_level_in_mid_gap_eV": 1.92, "growth_for_these_energies": {"favours_the_defect": "most", "chemical_potentials_from_elements_at_0_K_eV": {"S": -2.42}, "in_equilibrium_with": ["solid K₂S from the Materials Project", "solid KNb₆S₈ from the Materials Project"]}, "opposite_growth": {"chemical_potentials_from_elements_at_0_K_eV": {"S": -2.26}, "in_equilibrium_with": ["solid K₃NbS₄ from the Materials Project", "solid K₂Nb₃S₆ from the Materials Project"], "adds_to_formation_energy_eV": 0.16}, "unpaired_electrons": {"0": 0, "-1": 1}, "capture_of_a_carrier": {"charge_before": -1, "captures": "hole", "zero_phonon_line_eV": 1.01, "relaxation_energy_eV": 0.09, "mean_phonon_energy_meV": 29, "huang_rhys_factor": null, "classical_barrier_to_nonradiative_capture_eV": null, "emission_peak_if_radiative_eV": 0.92, "emission_width_at_300_K_eV": 0.17}}, "ground_state": {"method": "r²SCAN", "program": "our DFT code", "energy_above_hull_meV_per_atom": 0, "magnetic_order": "none"}, "notes_on_the_results": {"notes": ["Aligned by the mean electrostatic potential, HSE06's valence-band top lies 0.22 eV below r²SCAN's, and its conduction-band bottom 0.08 eV above r²SCAN's, whose gap is 0.99 eV with the supercell's settings. Unless it is said below, a deep level stays put while those edges move, so its depth changes by that edge's shift.", "At a charge of 0, its 3 nearest Nb (at first 2.52 Å away) move by under 0.05 Å on average, and its nearest S (at first 3.07 Å away) moves about 0.05 Å inwards. At a charge of −1, with one unpaired electron and 72% of the atoms' spin on two Nb, its 3 nearest Nb (at first 2.52 Å away) move by under 0.05 Å on average, and its nearest S (at first 3.07 Å away) moves about 0.05 Å inwards.", "Where a closed shell's last filled and first empty orbitals lay close in energy and were at least partly localised, our DFT code relaxed it in r²SCAN both without spin and as a triplet. For the charge of −2, where they lay 0.07 eV apart, the triplet was then relaxed in VASP too, and there it lies 0.07 eV lower than the closed shell, and so takes its place. So the spin at −2 is unsure in r²SCAN. No state with opposed spins and no net moment was sought.", "At a charge of −1 the defect can capture a hole from the valence-band top, which frees 1.01 eV. The atoms then move, by 1.4 amu^½ Å in mass-weighted distance, and give 0.09 eV to phonons, so the emission peaks at 0.92 eV. By the forces that set off that motion, the phonons' mean energy is 29 meV. That makes the band 0.12 eV wide at half its height in the cold, and 0.17 eV at 300 K. The classical barrier to capture and the Huang–Rhys factor are too sensitive to the small forces that were left on the initial structure to be given. Any error in HSE06's gap passes into these energies. Stiff modes rule the phonons' mean energy, so a Huang–Rhys factor made from it would be a lower bound. In our tests in GaN, this method's emission peaks were 0.15 to 0.9 eV too low.", "Another form of this crystal is 5 meV per atom lower, so this one may be unstable to a distortion that this supercell can't hold.", "The remaining notes are on the crystal's structure and ground state.", "At its size, the gap in r²SCAN is typically 20 to 40% too narrow, by our tests, and can be under half the real one."]}, "run_times": {"this_property": ["Our DFT code, r²SCAN single point (8 atoms, 98 k-points): 5 s on 4 vCPUs (Intel Xeon).", "Our DFT code, HSE06 single point with band energies (8 atoms, 128 k-points, bands at 5 k-points): 59 s on 16 vCPUs (Intel Xeon).", "Our DFT code, r²SCAN single point with band energies (8 atoms, 162 k-points, bands at 4 k-points): 7 s on 4 vCPUs (Intel Xeon).", "Our DFT code, r²SCAN DFPT Γ-point phonons, permittivity and Born charges with their ground state (8 atoms, 162 k-points, further k-points of its own for the field's response): 16 s on 16 vCPUs (AMD EPYC).", "pydefect, finite-size charge corrections, 13 runs: 2 to 3 s each on 4 vCPUs (AMD EPYC), summing to 28 s.", "Our DFT code, r²SCAN relaxation of a supercell's atoms, to compare its spins, 2 runs (71 atoms, 1 k-point): 71 s (2 steps) and 13 min (spin-polarised, 4 steps) on 4 vCPUs (Intel Xeon).", "Its runs, timed or not, include those on the perfect crystal, and any on an element, but not those behind its hull of competing phases."]}}